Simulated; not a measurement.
{"formula": "PtC2N2H8Cl2", "space_group": "P-1", "property": "effective masses", "method": {"name": "r²SCAN+rVV10 without spin–orbit coupling or phonons, as the bare bands' conductivity masses, averaged over each edge's carriers at 300 K", "program": "The DFT code and BoltzTraP2 26.3.1", "known_error": "We have no test on crystals of molecules or on the edges of a gap that may lie between d levels, whose masses depend strongly on the functional, and whose real carriers often hop as small polarons."}, "notes": ["A carrier's mass is the harmonic mean over directions.", "The distance to the next band is the least at one k-point, among the states within 0.1 eV of the edge.", "Spin–orbit coupling on its heavy atoms can change the masses markedly.", "Values are capped at 50 mₑ. A heavier mass is only rough, and the interpolation's noise can make it far too light.", "Coordinates of k are in the reciprocal axes of the conventional cell.", "The remaining notes are on the crystal's structure and ground state.", "In a crystal of molecules, the gap in r²SCAN+rVV10 was typically 35 to 45% narrower than by G₀W₀ in our tests."], "values": {"electron_mass_mₑ": 2.8, "electron_masses_by_direction_mₑ": {"at 23° from [10−1]": 1.3, "at 14° from [1−11]": 5.2, "at 3° from b": 7.5}, "electron_density_of_states_mass_mₑ": 4.7, "effective_density_of_conduction_states_at_300_K_per_cm3": 2.6e+20, "conduction_bottom_at": "near k = (0.35, 0, 0.24)", "distance_to_the_next_conduction_band_eV": 0.14, "hole_mass_mₑ": 0.83, "hole_masses_by_direction_mₑ": {"along b": 0.28, "at 7° from c": "over 50", "normal to the bc plane": "over 50"}, "hole_density_of_states_mass_mₑ": 6.0, "effective_density_of_valence_states_at_300_K_per_cm3": 3.7e+20, "valence_top_at": "Γ", "distance_to_the_next_valence_band_eV": 1.05}, "structure": {"cell": {"a": 6.488, "b": 6.724, "c": 7.981, "alpha": 83.32, "beta": 68.45, "gamma": 67.8}, "sites": [["N", "2i", 0.2236, 0.207, 0.1376], ["N", "2i", 0.2539, 0.6915, 0.763], ["H", "2i", 0.024, 0.4593, 0.3291], ["H", "2i", 0.099, 0.9457, 0.6199], ["H", "2i", 0.1723, 0.2145, 0.417], ["H", "2i", 0.2722, 0.7038, 0.4895], ["H", "2i", 0.3201, 0.0466, 0.1388], ["H", "2i", 0.3397, 0.2859, 0.0816], ["H", "2i", 0.3451, 0.5291, 0.7482], ["H", "2i", 0.3684, 0.7663, 0.7531], ["Pt", "2i", 0.0109, 0.2462, 0.9911], ["C", "2i", 0.0726, 0.2856, 0.3266], ["C", "2i", 0.1454, 0.772, 0.6216], ["Cl", "2i", 0.2593, 0.7054, 0.1512], ["Cl", "2i", 0.3349, 0.1648, 0.7207]], "relaxed_in": "r²SCAN+rVV10", "starting_structure": "a measured one from the Crystallography Open Database"}, "ground_state": {"method": "r²SCAN+rVV10", "program": "dft", "energy_above_hull_meV_per_atom": 158, "magnetic_order": "none"}, "notes_on_the_results": {"notes": ["The valence band comes within 0.02 eV of its top at a point near k = (0.35, 0, 0.24) too.", "Holes, whose edge lies at Γ: 0.28 mₑ along b, 79 at 7° from c and 550 normal to the bc plane, with a harmonic mean of 0.83. Their band comes within 0.02 eV of that edge at a point near k = (0.35, 0, 0.24), where the gap counts as direct. Their density-of-states mass, with all bands and valleys, is 6.04 mₑ. At the edge's own wavevector, the next band lies 1.20 eV lower. Among the states within 0.1 eV of the edge, that vertical distance falls to about 1.05 eV.", "The remaining notes are on the crystal's structure and ground state.", "Its volume ends 5% smaller than in the measured structure from which it began. The calculation leaves out thermal and zero-point expansion."]}, "run_times": {"this_property": ["r²SCAN+rVV10 single point with band energies, 6 runs (30 atoms, 36 k-points): from 5 s (bands at 1 k-point) to 19 s (bands at 271 k-points) on 16 vCPUs, summing to 66 s.", "BoltzTraP2, band interpolation and Boltzmann transport (30 atoms, 3 bands, 632 irreducible k-points): 10 s on 4 vCPUs (AMD EPYC).", "Together these used 18 vCPU-minutes."]}}